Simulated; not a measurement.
{"what": "The least recoil energy that knocks Br off a surface, as in sputtering and in the ion step of plasma atomic layer etching", "surface": "bare Cu(110), then modified (added Br: 12 in the cell, or 16.7 per nm²)", "kick": "It's given to the Br atom, along the outward normal.", "series": "Other records change the material, its ending, the modifier, its coverage, the kicked atoms or the angle.", "method": "Born–Oppenheimer molecular dynamics in plane-wave PAW DFT, with r²SCAN in VASP, a cutoff of 400 eV and no dipole correction. It has a shifted 2×2 mesh, Gaussian smearing of 0.2 eV, whose free energy it follows, and the PAW files Br and Cu.", "search": "The kicked atoms are given one common velocity, and the rest start still, at 0 K. Velocity Verlet moves them on VASP's forces, with no thermostat and a time step that keeps each move under about 0.1 Å. As bonds stretch, the electrons are solved again from spin-polarised starts, and a lower state is taken. A trial near the threshold then goes back to about where that state became the lower. The energy that it still gains is added to the outward motion of the kicked atoms and their ligands. A trial ends once the leading atom has turned back, or has come clear, with whatever it carries, by 2.5 Å more than the covalent radii's sum and at least 4 Å, or by 0.8 Å less once it's over the whole slab and pulled by under 0.2 eV/Å. One that does neither in 1.6 ps or 700 steps, or that nears the slab's next image, counts as not leaving. One that is clear counts as leaving if it has energy to spare. That is its kinetic energy along the normal, less the binding that remains and the numerical drift of the total energy, of which a hot molecule, or one with atoms that weren't kicked, is charged only its rise's share. The binding comes from the slab and the fragment calculated apart, each neutral and as it stands. Kicks are tried until one that takes it off and one that doesn't lie within 6%. That assumes that a stronger kick never does less, which can fail where the atom runs into others or can take them with it. Where that seemed likely, a weaker kick was tried too.", "limits": "This is one site and one direction, and counts only the first flight. What leaves is taken to be neutral, and the electrons stay in their lowest state that was found. Their total spin is free to change, which a real flight may be too quick for, and would then cost more. There are no vibrations, which would spread the threshold, and no spin–orbit coupling, which would lower it for a heavy open-shell atom. It isn't the ion energy at which sputtering begins, since an ion passes on only part of its energy, and that has to be turned outwards.", "check_against_measurements": "Three thresholds in r²SCAN were checked against electron-beam damage. A threshold's largest part is the energy to free an atom, which was checked by 24 elements' cohesive energies, without zero-point or spin–orbit terms. In r²SCAN those are a mean of 0.36 eV (6%) off, and the differences between elements 0.51 eV (25%), of which 94% have the right sign. The three thresholds meet the marks that were set beforehand, but those differences miss theirs, of 20%, so a comparison between elemental solids is rough. Its bonds to other elements weren't checked.", "slab": "Cu₆₄Br₁₂, over 72 Å². The slab was cut from the bulk crystal, with 8 atomic layers. The lowest 3 are held at the bulk's places. The modified layer is the lowest, in r²SCAN+rVV10 in our DFT code, of those that learned potentials proposed after 13,295 trial structures. A plasma leaves a layer that is less ordered, and often thicker. Its lattice is r²SCAN+rVV10's, from our DFT code. Its free atoms were relaxed in r²SCAN in VASP, to a largest force of 0.04 eV/Å.", "threshold_in_r²SCAN": {"eV": 4.23, "between_eV": [4.149, 4.377], "found": "where the spare energy vanishes, by interpolation", "the_Br_leaves_just_above_it_as": "Br", "ratio_to_the_frozen_removal_energy": 1.45}, "the_kicked_atoms": {"about": "In r²SCAN, before the kick. Bonds are judged by distance, up to 1.25 times the covalent radii's sum, but none is counted between a compound's cations, and only one for an H on a non-metal. Bader's charges scatter by about 0.1 e between like atoms.", "kicked_mass_Da": 79.9, "depth_of_the_Br_under_the_highest_atom_Å": 0.0, "bonds_to_the_rest_Å": {"Br–Cu": [2.35, 2.35]}, "Bader_charges_e": {"the_kicked_Br": -0.44, "mean_of_the_atoms_that_hold_it": {"Cu": 0.63}}}, "trials_in_r²SCAN": [{"kick_eV": 4.149, "outcome": "Br comes clear, but would fall back", "after_fs": 234, "steps_calculated": 96, "highest_rise_Å": 4.27, "binding_that_remains_eV": 0.53, "spare_eV": -0.18, "drift_of_the_total_energy_%_of_the_kick": -0.2}, {"kick_eV": 4.377, "outcome": "Br leaves", "after_fs": 185, "steps_calculated": 82, "highest_rise_Å": 4.0, "binding_that_remains_eV": 0.47, "spare_eV": 0.31, "drift_of_the_total_energy_%_of_the_kick": -0.2}], "least_energy_of_a_particle_that_could_give_the_kick": {"about": "By the kinematics of one elastic head-on collision, from the r²SCAN threshold. They hold only for one direct hit from behind the atom, as by an electron that has crossed a thin foil, and aren't thresholds for a plasma's ions.", "an_ion_eV": {"He": 23.3, "Ne": 6.58, "Ar": 4.76, "Kr": 4.24, "Xe": 4.5}, "an_electron_keV": 136.0}, "tests_of_the_method": {"The frozen removal energy in r²SCAN on a Γ-centred 3×5 mesh": {"eV": 2.99, "difference_eV": 0.08, "difference_%": 2.6}}, "structure": {"about": "In Å, with atoms counted from 0.", "cell": [[10.07, 0.0, 0.0], [0.0, 7.121, 0.0], [0.0, 0.0, 28.3]], "symbols": ["Cu", "Cu", "Cu", "Cu", "Cu", "Cu", "Cu", "Cu", "Cu", "Cu", "Cu", "Cu", "Cu", "Cu", "Cu", "Cu", "Cu", "Cu", "Cu", "Cu", "Cu", "Cu", "Cu", "Cu", "Cu", "Cu", "Cu", "Cu", "Cu", "Cu", "Cu", "Cu", "Cu", "Cu", "Cu", "Cu", "Cu", "Cu", "Cu", "Cu", "Cu", "Cu", "Cu", "Cu", "Br", "Cu", "Cu", "Cu", "Cu", "Cu", "Cu", "Cu", "Cu", "Cu", "Cu", "Cu", "Cu", "Cu", "Cu", "Cu", "Cu", "Cu", "Cu", "Cu", "Cu", "Br", "Br", "Br", "Br", "Br", "Br", "Br", "Br", "Br", "Br", "Br"], "positions": [[1.259, 1.78, 2.0], [1.259, 5.34, 2.0], [3.776, 1.78, 2.0], [3.776, 5.34, 2.0], [6.294, 1.78, 2.0], [6.294, 5.34, 2.0], [8.811, 1.78, 2.0], [8.811, 5.34, 2.0], [2.518, 3.56, 3.259], [2.518, 0.0, 3.259], [5.035, 3.56, 3.259], [5.035, 0.0, 3.259], [7.552, 3.56, 3.259], [7.552, 0.0, 3.259], [0.0, 3.56, 3.259], [0.0, 0.0, 3.259], [3.776, 5.34, 4.518], [3.776, 1.78, 4.518], [6.294, 5.34, 4.518], [6.294, 1.78, 4.518], [8.811, 5.34, 4.518], [8.811, 1.78, 4.518], [1.259, 5.34, 4.518], [1.259, 1.78, 4.518], [5.049, 0.0, 5.808], [7.547, 0.0, 5.81], [0.002, 0.0, 5.812], [2.516, 0.0, 5.803], [6.301, 1.778, 7.184], [8.81, 1.78, 7.099], [1.259, 1.779, 7.085], [3.784, 1.78, 7.083], [7.532, 3.557, 8.386], [0.011, 3.56, 8.376], [2.508, 3.56, 8.358], [5.065, 3.557, 8.375], [8.809, 5.34, 9.558], [1.263, 5.343, 9.659], [3.781, 5.341, 9.535], [6.297, 5.337, 9.841], [-0.038, 0.0, 10.959], [2.602, 0.001, 10.927], [7.436, -5.439, 15.161], [11.33, -0.276, 15.662], [4.538, 1.672, 11.743], [5.049, 3.56, 5.808], [7.547, 3.56, 5.81], [0.002, 3.56, 5.812], [2.516, 3.56, 5.805], [6.301, 5.339, 7.184], [8.81, 5.34, 7.099], [1.26, 5.34, 7.085], [3.784, 5.341, 7.083], [7.532, 7.118, 8.386], [0.011, 7.121, 8.376], [2.508, 7.121, 8.36], [5.065, 7.118, 8.375], [8.809, 8.9, 9.559], [1.263, 8.903, 9.662], [3.78, 8.902, 9.535], [6.297, 8.897, 9.84], [-0.037, 3.561, 10.959], [2.602, 3.564, 10.926], [7.353, -1.88, 15.257], [11.338, 3.648, 15.653], [11.385, -0.134, 12.938], [-1.926, 5.253, 11.818], [4.532, 5.233, 11.746], [8.996, -3.618, 15.823], [11.388, 3.41, 12.937], [8.989, -0.139, 15.856], [5.849, -3.669, 14.8], [8.143, -5.427, 11.822], [5.857, -7.213, 14.775], [12.964, 5.249, 15.955], [12.229, 1.687, 16.592]], "held_atoms": [0, 1, 2, 3, 4, 5, 6, 7, 8, 9, 10, 11, 12, 13, 14, 15, 16, 17, 18, 19, 20, 21, 22, 23], "kicked_atoms": [75], "direction_of_the_kick": [0, 0, 1], "moves_of_over_0.2_Å_by_the_end_of_the_trial_at_4.377_eV": {"Cu 43": [0.02, 0.03, 0.76], "Cu 64": [0.01, -0.03, 0.75], "Br 68": [0.16, -0.11, 0.13], "Br 70": [0.16, 0.11, 0.12], "Br 74": [-0.1, 0.0, 0.21], "Br 75": [-0.75, 0.0, 4.0]}}, "run_times": ["r²SCAN relaxation in VASP, 2 runs (76 atoms): 2,264 to 3,819 s each on 32 vCPUs (AMD EPYC, Intel Xeon).", "single point in VASP (r²SCAN), 6 runs (75 to 76 atoms): 1,065 to 4,462 s each on 32 vCPUs (AMD EPYC, Intel Xeon).", "single points of a free atom or molecule in VASP, in several spin states (r²SCAN) (1 atoms): 54 s on 16 vCPUs (AMD EPYC).", "a leg of a r²SCAN trajectory in VASP, 12 runs (76 atoms): 4,870 to 23,883 s each on 32 vCPUs (AMD EPYC, Intel Xeon).", "single points in VASP (r²SCAN, r²SCAN+rVV10, PBEsol, RPBE), 2 runs (75 to 76 atoms): 1,141 to 2,017 s each on 32 vCPUs (AMD EPYC).", "single points of a free atom or molecule in VASP, in several spin states (r²SCAN, r²SCAN+rVV10, PBEsol, RPBE) (1 atoms): 83 s on 16 vCPUs (AMD EPYC).", "r²SCAN single point in VASP, with Bader's charges by critic2 (76 atoms): 966 s on 32 vCPUs (AMD EPYC)."]}